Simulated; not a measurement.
{"formula": "URh2Ge2", "space_group": "I4/mmm", "property": "optical response and colour of a metal", "method": {"name": "r²SCAN", "program": "dft", "known_error": "In our tests on 21 metals, its reflectance near 633 nm missed the measured one by 4 percentage points in the median, but by 19 to 28 in copper, TiN and AuAl₂, and in an earlier test by 38 in VN."}, "notes": ["The spectrum is that of independent particles, without local fields or spin–orbit coupling. The free electrons' damping isn't calculated, but taken as 0.1 eV. The transitions between bands are smeared by 0.1 eV, and their lifetimes, which would smooth peaks and dips, are left out.", "A reflectance is a flat surface's at normal incidence, and the colour is that of its mirror reflection in daylight. They and ε are means over polarisations. The film is free-standing and has that mean ε, and the sunlight is AM1.5G. The sphere is far smaller than the wavelength, and a value for a range is a mean over photon energy. The dip is the lowest clear local minimum from 390 to 750 nm, and its place is only rough.", "These are the figures of the magnetic order that is given, and can change much with that order. The plasma energy and colour can be far off if the moments are false. Correlation, which makes the electrons of a narrow f band heavier, is left out, so the real plasma energies are probably lower. r²SCAN misplaces the f levels of uranium, so the transitions from or to them are unreliable.", "The lowest plasmon is taken as the first energy at which ε₁ rises through zero with an ε₂ under 2, or under 5 if that zero is sharp. The strongest peak of energy loss can lie far higher. Over 8 eV ε₁ often grazes zero, so the plasmon can be many eV wide, and another zero could have counted. Its energy hasn't been tested against measurement.", "The remaining notes are on the crystal's structure and ground state.", "A partly filled 5f shell has several states in r²SCAN, and a calculation can end in one that is up to 0.1 eV per atom above the lowest, with another gap and another ranking of the magnetic orders. In our tests, r²SCAN's volumes for metals with moments on uranium ran from 4% too small to 7% too large.", "DFT can miss strong correlation in the 5f bands of uranium, so the real states at the Fermi level may be quite different.", "r²SCAN can give a metal moments that are too large, or that the real one lacks, and can choose the wrong order."], "caution": "The crystal's structure or ground state is in some doubt; see the notes after the results.", "structure": {"cell": {"a": 4.153, "c": 10.256}, "sites": [["U", "2a", 0, 0, 0], ["Rh", "4d", 0, 0.5, 0.25], ["Ge", "4e", 0, 0, 0.3785]], "relaxed_in": "r²SCAN", "starting_structure": "a calculated one from the Materials Project"}, "values": {"unscreened_plasma_energy_of_free_electrons_eV": 2.87, "polarisation_of_plasmon_and_onset": "along c", "lowest_plasmon_eV": 15.93, "interband_onset_eV": null, "reflectance_percent": {"450 nm": 46, "550 nm": 50, "633 nm": 54, "650 nm": 54}, "permittivity_at_633_nm": {"ε1": -0.06, "ε2": 17}, "dip_in_reflectance": {"wavelength_nm": 500, "reflectance_percent": 42}, "interband_ε2": {"0.5 eV": 45, "0.75 eV": 44, "1 eV": 40, "1.25 eV": 28, "1.5 eV": 28, "2 eV": 17, "3 eV": 11, "5 eV": 8.8}, "plasmonic_quality_−ε1/ε2_at_633_nm": 0.0, "colour_CIELAB": {"L*": 76, "a*": 5, "b*": 5, "C*": 7}, "sunlight_absorbed_by_an_opaque_piece_percent": 45, "daylight_through_a_10_nm_film_percent": 31, "width_of_hyperbolic_range_eV": null, "absorption_of_a_small_sphere_in_water_um2_per_um3": {"400 to 700 nm": 17, "700 to 1350 nm": 4.9}, "mean_interband_ε2_from_800_to_2500_nm": 36}, "ground_state": {"method": "r²SCAN", "program": "dft", "energy_above_hull_meV_per_atom": 0, "magnetic_order": "antiferromagnetic"}, "notes_on_the_results": {"notes": ["The free electrons' plasma energy is 2.87 eV (2.6 across c and 3.3 along c). The plasmon is given for light polarised along c, where the crystal conducts best. That polarisation's ε₁ first rises through zero at 0.56 eV, but with an ε₂ of 50 that is too damped to count as a plasmon. The lowest zero that is sharp, or has little loss, is the plasmon at 15.93 eV.", "Up to 8 eV, the mean ε₂ of the transitions between bands has a local peak of 11 at 4.1 eV. For light polarised along c, the ε₂ of the transitions between bands is already over 1 at 0.3 eV, the lowest energy that is looked at, so no onset is given. A clear window, in which it stays under 1 just above the plasmon, is looked for only where the plasmon lies under 5 eV.", "At 633 nm, by axis, ε is 3.6 + 19i across c and −7.5 + 14i along c. Depending on the polarisation, it reflects 50% across c and 61% along c, a contrast of 11 points.", "Between 0.5 and 5 eV, a small sphere of it in water absorbs with its most prominent peak at 3.28 eV, where its cross-section for each volume is 31 μm² per μm³ and ε is −0.34 + 9.3i for the polarisation that absorbs most. By 5 eV that cross-section has risen further, to 45. The sphere's plasmon needs ε₁ near −3.5 and a small ε₂.", "From 0.82 eV to 2.45 eV, ε₁ is negative for one polarisation and positive for another, and that is the widest of several such stretches. But to count as hyperbolic it has to be larger in size than ε₂ in both, and no such range is 0.05 eV wide. Within that stretch it comes nearest at 2.37 eV, where ε is 3.6 + 14i across c and −2.1 + 7.7i along c.", "The order of its spins splits polarisations that the structure makes alike, so its contrast between polarisations and any hyperbolic range may owe something to that order, and aren't given as values.", "The remaining notes are on the crystal's structure and ground state.", "The ground state's moments on uranium are the spins alone, without the orbital moments that spin–orbit coupling brings. The real moments on uranium, and their order, may be quite different, and in many such metals they vanish."]}, "run_times": {"this_property": ["r²SCAN single point with independent-particle optics (10 atoms, 560 k-points, 97 empty bands, k·p interpolation between the k-points, spin-polarised): 50 min on 16 vCPUs (AMD EPYC)."]}}